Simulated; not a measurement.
{"fragment": "CH3NC(CH3)NCH2", "formula": "C4H8N2", "face": "δ-Ni₂Si(100)", "about": "Part of a network of reactions for the thermal atomic layer deposition of Ni2Si on itself. The slab was cut from the crystal at rev-vdW-DF2's lattice (a = 5.016, b = 3.715, c = 7.040 Å), and is 6.9 Å thick, with its lowest 44% of atoms held and Ni outermost. In rev-vdW-DF2 it had the lowest surface energy, by only 1 to 3%, of 57 endings of 9 low-index faces that aren't polar, each in its smallest cell, at chemical potentials midway between those of the film's equilibria with its two neighbouring solids. In rev-vdW-DF2's tests of this slab with Cl, CO and an adatom, a finer k-mesh than the energies' moved an energy of adsorption by up to 0.007 eV (0.5%), a wider cell (where the site was the same) by 0.009 eV (0.7%), and more held layers by 0.07 eV (5.0%), where the percentages are of those energies' mean size. The film is taken to be this form of the crystal, though it may grow in another, or be amorphous.", "method": "Plane-wave PAW DFT. rev-vdW-DF2 made the structures and vibrations, from starts that learned potentials proposed, and r²SCAN+rVV10, optB88-vdW and RPBE are single points on those structures. optB88-vdW is close kin to rev-vdW-DF2, so their agreement shows little, and RPBE has no dispersion, so it binds large fragments too weakly. A star marks what is adsorbed. Each fragment is alone in its cell on a clean face, where a film that grows is crowded and rough. Energies are electronic, with no zero-point energy unless they say so. The slab is Ni48Si24, with its lowest 32 atoms held, in a cell of 1.05 nm² by 25 Å, with a dipole correction. Its k-mesh is 2×2 shifted for structures and 3×3 for energies, which are extrapolated from a Gaussian smearing of 0.2 eV. Each energy had a search for lower electronic states. rev-vdW-DF2's also tested for a magnet, and the other methods have spin only where it found one. Free molecules and solids were relaxed in rev-vdW-DF2 too, in cells and meshes of their own, and each method has one cutoff for them and the slab. Atoms count as bonded within 1.22 times the sum of their covalent radii plus 0.1 Å, and hollows of different stacking aren't told apart. Wavenumbers are with the slab held still, so by the reduced mass the stretch of a bond to one of its atoms is too low, by up to about half where that atom is much the lighter.", "search": "The learned potential PET-MAD relaxed 112 starts, which were made by docking it at random sites. It then tried 96 changes to the lowest. Another learned potential relaxed 144 more starts. DFT relaxed 5 of the proposed structures.", "known_errors": ["Against 9 binding energies of H, O and small molecules on Ru, Rh and Ir, derived from measurements, the mean absolute error was 0.33 eV (29% of the mean size) in rev-vdW-DF2, 0.49 (43%) in r²SCAN+rVV10, 0.33 (29%) in optB88-vdW and 0.29 (25%) in RPBE. In rev-vdW-DF2, all of them were too strong. RPBE's error is mostly that of NH₃ and two alkanes, which it binds too weakly or not at all. In rev-vdW-DF2, 7 differences between them of over 0.2 eV (0.61 on average) were 25% off, and 100% had the right sign. So rev-vdW-DF2 missed our pass mark (0.2 eV and 25%, with differences under 50% off and 85% right in sign). Trends between faces are barely tested. No measured case had a halogen, a precursor or a large ligand, or was on Mo or a compound.", "A random 75 early fragments were searched again, about three times as hard and from another seed. In rev-vdW-DF2 that found a state over 0.1 eV lower (3% of a mean formation energy) in 6 of them, by at most 0.8 eV. The larger ones among them had had about 50 to 65 starts on PET-MAD, where later ones have 112."], "first_starts_that_became_something_else_on_PET-MAD": {"CH3CNCH3* + CH2N*": 1}, "adsorption_energy_eV": {"reaction": "CH3NC(CH3)NCH2(g) → CH3NC(CH3)NCH2*", "rev-vdW-DF2": -2.77, "r²SCAN+rVV10": -3.11, "optB88-vdW": -2.75, "RPBE": -1.47, "range": "1.64 eV, 65% of their mean size (0.36 eV without RPBE)", "signs": "agree"}, "formation_energy_eV": {"reaction": "4 CH4(g) + 2 NH3(g) → CH3NC(CH3)NCH2* + 7 H2(g)", "rev-vdW-DF2": 3.37, "r²SCAN+rVV10": 3.81, "optB88-vdW": 3.28, "RPBE": 5.31, "range": "2.03 eV, 51% of their mean size (0.53 eV without RPBE)", "signs": "agree"}, "desorption": {"about": "Whole, by detailed balance with an ideal gas, assuming that every collision sticks with no barrier, on 15 sites a nm². It may react sooner. The adsorbate's atoms vibrate harmonically on a rigid slab, with imaginary modes and those under 50 cm⁻¹ raised to that, which understates the entropy of what is loosely bound.", "°C": [200, 300, 400], "rev-vdW-DF2_zero_point_change_on_adsorbing_eV": 0.07, "free_energy_of_adsorption_at_10_Pa_eV": {"rev-vdW-DF2": [-1.29, -1.0, -0.71], "r²SCAN+rVV10": [-1.64, -1.34, -1.05], "optB88-vdW": [-1.27, -0.98, -0.69], "RPBE": [0.0, 0.3, 0.59]}, "log10_rate_constant_per_s": {"rev-vdW-DF2": [-9.8, -4.9, -1.4], "r²SCAN+rVV10": [-13.5, -7.9, -4.0], "optB88-vdW": [-9.6, -4.7, -1.3], "RPBE": [4.0, 6.5, 8.3], "range": [17.5, 14.4, 12.3], "range_without_RPBE": [3.9, 3.2, 2.7]}}, "in_rev-vdW-DF2": {"bonded": "C to 1 Ni; N to 1 Si; N to 1 Ni", "bonds_to_the_slab_Å": {"C1–Ni(s)": [1.99], "N4–Si(s)": [1.79], "N10–Ni(s)": [1.91]}, "own_bonds_Å": {"C1–N4": 1.45, "N4–C5": 1.35, "C5–C6": 1.5, "C5–N10": 1.32, "N10–C11": 1.46}, "bader_charge_e": -0.86, "bader_charges_e": {"C1": 0.17, "N4": -1.44, "C5": 1.03, "C6": 0.02, "N10": -1.11, "C11": 0.34}, "work_function_eV": {"clean": 4.95, "with_it": 3.92}, "d_band_centre_of_the_bonded_atoms_when_clean_eV": -1.49, "largest_move_of_a_slab_atom_Å": 0.16, "wavenumbers_cm-1": "22 59 84 116 141 143 198 230 264 314 353 490 547 559 647 671 854 969 1007 1015 1069 1076 1126 1136 1179 1349 1367 1390 1409 1426 1429 1441 1449 1523 2902 2912 2950 2951 2972 3001 3034 3056", "poses_and_their_eV_above_it_on_the_structures_mesh": [["C to 1 Ni; N to 1 Si; N to 1 Ni", 0.0], ["C to 1 Ni; N to 1 Ni and 1 Si; N to 1 Ni", 0.23], ["C to 1 Ni; N to 1 Ni (×2)", 0.23], ["C to 1 Ni; N to 1 Ni; N to 1 Si", 0.24], ["C to 1 Si; N to 1 Ni (×2)", 0.37]], "structure_Å": "C1 0.00 0.00 1.36; H2 0.40 -0.90 1.87; H3 -0.92 0.35 1.85; N4 0.99 1.05 1.23; C5 1.59 1.75 2.23; C6 1.23 1.47 3.65; H7 2.12 1.16 4.23; H8 0.84 2.37 4.13; H9 0.48 0.67 3.72; N10 2.48 2.66 1.89; C11 3.13 3.45 2.93; H12 3.86 4.12 2.46; H13 2.41 4.07 3.49; H14 3.67 2.81 3.65; Ni(s) -0.37 -0.42 -0.55; Si(s) 1.28 1.32 -0.52; Ni(s) 2.86 3.00 0.05"}, "run_times": ["a search for a fragment's poses with the learned potential PET-MAD (86 atoms): 690 s on 16 vCPUs (AMD EPYC).", "relaxations with a learned potential, and not DFT (86 atoms): 27 s on one shared H100.", "rev-vdW-DF2 relaxation of a slab, 6 runs (72 to 86 atoms): 23 to 493 s each on 16 vCPUs (AMD EPYC, Intel Xeon).", "rev-vdW-DF2 single point on a slab, with a search for lower electronic states, 3 runs (72 to 86 atoms): 17 to 342 s each on 16 vCPUs (AMD EPYC).", "r²SCAN+rVV10 single point on a slab, with a search for lower electronic states, 2 runs (72 to 86 atoms): 100 to 390 s each on 16 vCPUs (AMD EPYC, Intel Xeon).", "optB88-vdW single point on a slab, with a search for lower electronic states, 2 runs (72 to 86 atoms): 37 to 56 s each on 16 vCPUs (AMD EPYC).", "RPBE single point on a slab, with a search for lower electronic states, 2 runs (72 to 86 atoms): 30 to 55 s each on 16 vCPUs (AMD EPYC).", "rev-vdW-DF2 force constants of an adsorbate by finite differences in the DFT code, 3 runs (86 atoms): 559 to 1,034 s each on 16 vCPUs (Intel Xeon)."]}